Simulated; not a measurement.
{"material": "amorphous As₃₀Ge₃₀Te₂₈Se₁₂", "nominal_atomic_percent": {"As": 30.0, "Ge": 30.0, "Se": 12.0, "Te": 28.0}, "how_its_cells_were_made": "A learned potential (a NEP) cooled 6 melts of about 100 atoms (starting temperature 1200 K) at 0.7 K/ps, under 0.3 GPa, and another, PET-MAD, annealed them. VASP, in r²SCAN+rVV10 without spin, then relaxed each glass's atoms and volume at 0 K. The melts were cooled under a load, which was chosen to bring six trial glasses near their measured densities. So fast a quench leaves more disorder than a real glass has, and the composition may really crystallise or unmix.", "cell": "Number 6 of 6. One cell's values scatter about the glass's.", "atoms_in_the_cell": {"As": 30, "Ge": 30, "Se": 12, "Te": 28}, "structure": {"method": "A learned potential's quench, last relaxed in r²SCAN+rVV10 by our DFT code.", "cubic_cell_side_angstrom": 14.441, "positions_angstrom": {"As": [[6.71, 4.43, 6.44], [7.07, 12.61, 2.07], [7.91, 2.35, 8.98], [1.59, 13.49, 1.9], [12.62, 4.75, 4.99], [4.4, 1.88, 5.2], [9.76, 2.25, 7.36], [10.33, 9.06, 11.51], [14.0, 0.73, 13.78], [11.06, 3.59, 8.95], [9.54, 12.02, 13.95], [3.2, 5.83, 12.05], [11.93, 2.41, 4.42], [3.76, 3.78, 10.86], [7.23, 4.68, 8.79], [4.0, 0.99, 8.93], [3.0, 12.96, 5.7], [12.53, 7.98, 3.5], [7.21, 13.32, 8.53], [13.19, 11.24, 11.68], [5.11, 13.99, 4.77], [9.42, 9.97, 9.41], [7.31, 13.11, 14.13], [13.95, 10.03, 3.15], [12.92, 1.15, 6.31], [13.65, 14.07, 1.57], [8.85, 3.72, 5.46], [9.34, 1.72, 1.83], [4.9, 13.23, 9.58], [12.33, 13.54, 11.07]], "Ge": [[8.15, 1.03, 14.18], [8.5, 10.09, 12.83], [1.5, 11.47, 0.38], [3.58, 10.04, 0.83], [1.0, 5.56, 13.5], [1.51, 2.98, 10.12], [4.31, 11.98, 7.57], [1.49, 8.52, 3.42], [13.66, 1.85, 2.7], [2.88, 0.71, 6.77], [8.48, 12.09, 10.28], [10.04, 13.23, 11.9], [1.26, 6.35, 4.68], [14.4, 6.51, 10.32], [1.95, 0.69, 0.07], [4.27, 2.36, 12.88], [10.29, 5.69, 4.86], [5.93, 7.67, 13.43], [3.24, 8.86, 6.64], [0.82, 1.9, 6.18], [12.73, 4.71, 7.5], [9.05, 6.23, 2.64], [9.36, 6.78, 11.27], [11.86, 7.46, 14.22], [4.67, 7.56, 2.28], [9.56, 5.59, 9.02], [5.95, 6.59, 5.45], [11.32, 12.59, 4.81], [11.46, 10.9, 8.43], [9.06, 13.91, 2.81]], "Se": [[3.05, 10.26, 8.55], [7.63, 8.86, 0.2], [5.18, 7.68, 7.4], [9.45, 14.05, 5.18], [13.85, 10.3, 0.76], [13.5, 13.56, 5.19], [1.2, 7.73, 6.73], [12.78, 6.89, 8.57], [2.27, 7.92, 1.23], [3.75, 0.03, 13.02], [9.99, 1.06, 12.64], [6.75, 10.95, 11.48]], "Te": [[6.74, 6.74, 11.15], [11.44, 13.5, 8.62], [7.52, 8.05, 4.0], [6.33, 1.31, 7.02], [13.82, 10.32, 9.33], [2.48, 6.71, 9.69], [2.94, 3.12, 0.57], [10.38, 5.41, 13.2], [1.52, 2.57, 3.76], [10.87, 12.09, 2.32], [3.99, 9.29, 12.76], [10.35, 8.56, 2.15], [11.13, 10.27, 5.93], [3.89, 5.6, 4.1], [7.45, 2.46, 3.51], [6.82, 2.8, 12.8], [1.37, 0.45, 9.89], [0.97, 4.1, 7.64], [14.21, 7.87, 12.5], [3.64, 9.92, 4.29], [6.75, 11.28, 6.95], [13.21, 6.1, 1.74], [14.01, 4.12, 11.49], [1.16, 12.15, 12.27], [5.1, 14.32, 2.18], [5.5, 5.65, 0.55], [9.7, 7.2, 6.96], [13.12, 2.98, 0.43]]}}, "density": {"method": "The volume that VASP's r²SCAN+rVV10 gave after the learned potential's quench.", "known_error": "It was about 4% under the measured density in 32 chalcogenide glasses and films.", "g_per_cm3": 4.93}, "thermal_conductivity": {"method": "Calculated by the harmonic theory of Allen and Feldman, in r²SCAN+rVV10 without spin, by our plane-wave PAW DFT code. That relaxed the cell's atoms again at its volume, to 0.003 eV/Å, and found its force constants by perturbation theory, at 300 eV and Γ. They were interpolated to 4×4×4 wavevectors, with the long-ranged forces of the Born charges. A mode's diffusivity sums its couplings to the others by the heat flux, and we gave that sum's delta function a Gaussian's standard deviation of 0.4 meV, which is four spacings of the lower half of the modes. The modes have Bose–Einstein statistics, and the structure is frozen at every temperature. Anharmonicity, the long free paths of sound waves, any electrons' heat and a film's interfaces are left out.", "known_error": "It usually reads low, and it failed its check on changes. For about 35 chalcogenide glasses and films at room temperature, it gave a median of about 0.75 of the measured value, and 0.6 to 1.15 for eight in ten. Most bulk selenides read about 0.7, as did Ge₂Sb₂Te₅, the best-measured film, while one laboratory's films and two Te-rich glasses mostly read high. It followed the changes among bulk Ge–Ga–Se glasses, but among like tellurides it did worse than assuming none. Other temperatures are unchecked, and many such glasses soften or crystallise below 600 K.", "at_300_k_w_per_m_k": 0.137, "along_x_y_and_z_at_300_k_w_per_m_k": [0.135, 0.125, 0.152], "by_temperature_w_per_m_k": {"100 K": 0.126, "150 K": 0.132, "200 K": 0.135, "250 K": 0.136, "300 K": 0.137, "400 K": 0.138, "500 K": 0.138, "600 K": 0.139}}, "dielectric_response": {"method": "Perturbation theory in r²SCAN+rVV10 by our DFT code, on one shifted k-point, with the ions' part from the harmonic modes at Γ. One soft mode can dominate that part in a cell.", "known_error": "These weren't checked against measurements, and defect levels in a quenched cell's gap can inflate them. In 99 chalcogenide cells the electronic constant was a median 6% above that of a method in VASP, and the static one 9%. In this cell, the program warned that the k-points may be too few for this response.", "electronic_dielectric_constant": 13.8, "static_dielectric_constant": 19.1, "mean_born_charges_e": {"As": -0.06, "Ge": 1.81, "Se": -1.73, "Te": -1.13}}, "run_times": ["r²SCAN+rVV10 relaxation, perturbation theory with a field and Allen–Feldman sums in our DFT code (100 atoms): 1,037 s on 16 vCPUs (AMD EPYC)."]}